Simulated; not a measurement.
{"formula": "Y3Co", "space_group": "Pnma", "property": "surface energy and work function", "of": {"face": "(0 0 1)", "termination": "Co, with Y at 0.61 Å beneath it as cut"}, "method": {"name": "r²SCAN on a slab", "program": "dft", "known_error": "In our r²SCAN tests on four faces of Fe and Ni, work functions were 0.25 to 1.0 eV too low, and Fe's mean surface energy matched measurement; other magnets' are untested."}, "notes": ["Those differ slightly, which adds to the error of any difference between the runs, and can by itself fail a check.", "The slab was started in the crystal's magnetic order, and no other was tried at the face.", "The surface stress is rough: in our test on one face of a metal, it went from 0.8 to 1.9 N/m with the mesh and the thickness.", "The moments are sizes, for each element's outermost atoms, however deep those lie. Each is within a sphere whose radius is about 0.4 of its atom's shortest bond, so a change in that bond at the face changes the value by that alone.", "The cut breaks 15.0 Y–Y (3.52 to 3.59 Å) and 12.0 Y–Co (2.66 to 3.37 Å) bonds per nm², for the two new faces together.", "The slab is bare and stoichiometric. A learned potential (PET-OMat) chose its cut and starting positions, from which r²SCAN relaxed it. A reconstruction may have been missed, and no other thickness was tried.", "The remaining notes are on the crystal's structure and ground state.", "r²SCAN puts the magnetic metals Cr, Fe and Co too low in energy beside many of their compounds, so one that has been made can seem unstable, most of all where that element is among its competing phases.", "r²SCAN can give a metal moments that are too large, or that the real one lacks, and can choose the wrong order."], "caution": "Some of these results are doubtful; see the notes after them.", "values": {"surface_energy_J_per_m2": 1.15, "work_function_eV": 3.27, "tensile_surface_stress_averaged_over_directions_N_per_m": -0.3, "outer_atoms_move_out_from_slab_middle_A": {"Co": -1.23}, "moment_within_spheres_of_topmost_atoms_μB": {"Co": 0.14}, "their_moment_within_spheres_in_the_crystal_μB": {"Co": 0.99}}, "structure": {"cell": {"a": 6.993, "b": 9.518, "c": 6.349}, "sites": [["Y", "4c", 0.0449, 0.25, 0.1394], ["Y", "8d", 0.1746, 0.0687, 0.6781], ["Co", "4c", 0.388, 0.25, 0.9569]], "relaxed_in": "r²SCAN", "starting_structure": "a calculated one from the Materials Project", "slab": {"atoms": 32, "thickness_A": 12.7, "surface_cell": {"a": 6.99, "b": 9.52, "gamma": 90.0}}}, "ground_state": {"method": "r²SCAN", "program": "dft", "energy_above_hull_meV_per_atom": 28, "magnetic_order": "antiferromagnetic"}, "notes_on_the_results": {"notes": ["Relaxing forms new Y–Co bonds of 2.65 Å in place of severed ones.", "It moves Co atoms by up to 1.3 Å, so the values are of a face that has rearranged, and may no longer end as it was cut.", "The remaining notes are on the crystal's structure and ground state.", "Another structure of this formula, one from the Materials Project in space group P2_12_12_1, lies 8 meV per atom below the crystal."]}, "run_times": {"this_property": ["The learned potential PET-OMat, first guess at the structure, which DFT may not use (16 atoms): 9 s on 4 vCPUs (AMD EPYC).", "The learned potential PET-OMat, screening and relaxations of candidate slabs, 3 runs (at most 96 atoms): from 43 s (1 face) to 7.2 min (14 faces) on 16 vCPUs, summing to 9.2 min.", "r²SCAN relaxation in a fixed cell, 3 runs (32 atoms, spin-polarised, cell with vacuum): from 9.2 min (24 k-points, 7 steps) to 16 min (36 k-points, 9 steps) on 16 vCPUs (AMD EPYC), summing to 37 min.", "r²SCAN single point, 5 runs (spin-polarised): from 3.5 min (16 atoms, 504 k-points) to 9.0 min (32 atoms, 54 k-points, cell with vacuum) on 16 vCPUs (AMD EPYC), summing to 28 min.", "r²SCAN single point (32 atoms, 48 k-points, spin-polarised, cell with vacuum): 24 min on 16 vCPUs (AMD EPYC).", "Together these used 26 vCPU-hours.", "These runs were for 3 cuts of its faces together."]}}